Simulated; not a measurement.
{"material": "amorphous SiO₂/largely crystalline HfO₂ with an oxide layer of 50% La and 50% Mg", "family": "dipole layers between amorphous silica and largely crystalline hafnia", "design": {"dopant": "La", "codopant": "Mg", "share": 50}, "added_cations_1e14_per_cm2": {"La": 3.63, "Mg": 3.63}, "method": "Learned potentials made this structure. NEP89 quenched the two films, and PET-MAD relaxed them, and then, with every mass set to 25 u, melted the middle of the stack at 5000 K, held it at 3200 K for 4.5 ps, cooled it to 1400 K in 9 ps and then to 100 K, and relaxed it. r²SCAN at 500 eV (PAW, Γ point, dipole correction) then relaxed it for up to 12 steps, towards 0.12 eV/Å. Atoms tagged 0 stayed where the potentials put them, and those tagged 2 moved as one body. The undoped stacks' and crystalline oxides' values were calculated beforehand in the DFT code, with the same PAW files. A threshold shift is the vacuum step of a blank, which is the same stack with a layer of HfO₂, less this stack's.", "check_against_measurements": "This method missed its check: for six elements, differences between mean shifts were 0.32 V off, where 0.25 was allowed and predicting no change gives 0.44. That supports a large change's direction, and not its size. The other quantities are unchecked.", "limits": "There is no silicon channel, gate metal or fixed charge, and the layer was put at the interface by hand. The potentials have no explicit long-range electrostatics. PET-MAD's energies favour large dipoles more than r²SCAN's do, so it probably exaggerates differences between layers. The slab's free faces can set its gap. The melt's height is fixed by an assumed volume for each oxide, which the added thickness mostly repeats.", "note": "This is one small glass. Its step scatters from glass to glass by 0.6 to 1.2 V, depending on the layer, so only the mean of many is a prediction. A state's shares are as the DFT code divides it among the atoms, and another division would give other shares.", "zero_of_the_shifts": "The blank only adds HfO₂ to HfO₂, which should shift nothing, yet its vacuum step lies 0.26 ± 0.05 V from that of the stack with no layer, for an unknown cause. So the zero of these shifts is unsure by about that much, and those from the blank were mostly more negative than the measured ones.", "threshold_shift_of_all_cells_V": {"mean": -0.512, "standard_error": 0.077, "cells": 128, "mean_from_the_stack_with_no_layer": -0.247}, "r2SCAN": {"vacuum_step_hafnia_less_silica_eV": -0.64, "slab_gap_eV": 4.222, "highest_filled_state_shares": {"O": 0.95, "Si": 0.04, "Hf": 0.0, "Mg": 0.0, "La": 0.01}, "lowest_empty_state_shares": {"O": 0.45, "Si": 0.03, "Hf": 0.32, "Mg": 0.01, "La": 0.18}, "threshold_shift_V": -1.02, "largest_force_left_eV_per_angstrom": 0.088, "dopants": {"La": {"effective_coordination_number": 5.35, "oxygen_bond_angstrom": 2.442, "share_of_its_oxygens_on_Si": 0.65, "share_of_its_oxygens_on_Hf": 0.4}, "Mg": {"effective_coordination_number": 4.32, "oxygen_bond_angstrom": 2.006, "share_of_its_oxygens_on_Si": 0.47, "share_of_its_oxygens_on_Hf": 0.53}}, "Si_O_Si_bridges": 40, "oxygens_on_one_Si": 16, "O_O_bonds": 0}, "structure_from_the_learned_potentials": {"cell_angstrom": [10.5, 10.5, 29.0], "elements": "O O O O O O Si O O O O Si O Si O O O O O O Si Si O O O Si O O Si Si O O Si O O O Si Si O O O Si O Si O Si O O O O O Si Si Si O O Si Si O Si O Si O Si O O O Si O O O Si O Hf Hf O O Hf O Hf Hf O O Hf O O Hf O O O O O Hf Hf Hf O O O O O O Hf O Hf O O O Hf O Hf O Hf Hf Hf O O Hf O O O O O O Hf O O O O O O O O Hf O O O Hf Hf O O Hf Hf O O O Mg La O O O O O La Mg O O La Mg O O Mg La", "tags": "011100101001001010101011100101000010110010110100011001110010010011011101122211221122222221111111222122221222111221111121211112221121122121222111111111111111111111", "positions_angstrom": [[5.513, 0.102, 5.649], [9.918, 0.42, 9.886], [3.363, 5.754, 13.07], [6.414, 7.128, 10.296], [1.048, 9.253, 6.412], [4.401, 6.578, 8.537], [4.369, 3.602, 9.79], [0.268, 1.223, 5.607], [2.543, 0.341, 13.362], [9.171, 1.807, 7.594], [7.974, 6.078, 5.479], [1.338, 1.357, 13.0], [6.774, 4.021, 6.458], [9.333, 6.546, 8.221], [4.997, 0.119, 12.109], [2.059, 8.61, 8.726], [7.994, 6.7, 12.24], [5.366, 3.629, 8.539], [9.067, 6.42, 9.827], [2.837, 3.448, 9.099], [5.185, 7.663, 9.455], [8.251, 4.642, 6.258], [5.494, 1.898, 14.72], [7.056, 4.727, 10.98], [7.856, 1.199, 14.961], [6.03, 10.327, 8.663], [4.247, 4.987, 6.495], [6.541, 0.441, 10.05], [10.263, 1.562, 8.746], [2.459, 8.36, 10.262], [8.074, 7.434, 7.666], [4.642, 2.486, 6.24], [9.298, 1.867, 5.974], [9.106, 3.44, 5.536], [10.01, 8.653, 11.471], [2.879, 0.58, 6.148], [5.866, 1.171, 11.344], [2.846, 5.563, 11.577], [4.71, 0.629, 8.122], [7.489, 8.835, 5.553], [1.947, 9.167, 16.217], [4.408, 0.924, 6.532], [2.089, 6.966, 11.018], [0.659, 8.125, 16.113], [7.22, 0.104, 7.609], [6.941, 2.053, 13.952], [5.75, 8.758, 8.426], [9.016, 5.047, 7.647], [2.831, 7.26, 6.592], [1.974, 2.033, 11.46], [1.789, 9.717, 10.908], [1.318, 0.357, 6.528], [1.547, 7.996, 7.318], [1.658, 3.207, 10.3], [4.162, 4.94, 10.765], [1.594, 4.555, 11.22], [7.268, 7.373, 6.233], [4.265, 6.544, 6.915], [8.07, 5.978, 14.853], [5.257, 3.793, 6.927], [1.049, 0.831, 8.065], [8.693, 4.502, 14.741], [5.643, 7.14, 6.273], [7.098, 10.354, 5.997], [4.811, 2.356, 10.757], [4.078, 8.414, 10.409], [0.276, 7.023, 7.601], [0.07, 10.078, 11.128], [6.962, 1.82, 12.345], [0.273, 2.9, 9.526], [8.124, 0.929, 5.336], [7.684, 6.159, 10.728], [4.773, 1.86, 17.431], [0.392, 1.981, 23.234], [0.393, 7.236, 23.232], [5.645, 3.134, 23.655], [2.348, 2.093, 19.368], [6.498, 1.076, 16.476], [9.146, 8.385, 23.657], [9.143, 9.821, 22.128], [0.424, 1.002, 19.498], [9.037, 10.116, 19.962], [2.138, 8.383, 23.658], [7.392, 7.237, 23.237], [7.392, 0.731, 21.647], [3.892, 0.731, 21.645], [2.143, 4.57, 22.135], [5.643, 8.385, 23.664], [9.143, 5.943, 23.606], [5.678, 4.91, 20.016], [5.46, 9.854, 16.237], [5.682, 2.148, 19.885], [5.525, 8.868, 18.164], [2.178, 8.863, 18.416], [7.421, 1.082, 19.611], [7.223, 7.69, 17.73], [7.396, 3.458, 21.841], [3.893, 5.983, 21.65], [0.396, 5.974, 21.652], [7.396, 10.279, 17.938], [0.394, 3.448, 21.843], [3.892, 7.234, 23.237], [5.64, 0.693, 23.602], [2.142, 9.818, 22.127], [1.162, 2.204, 14.284], [0.392, 8.698, 21.834], [2.145, 5.941, 23.607], [5.644, 4.574, 22.131], [2.159, 7.362, 19.798], [4.062, 1.03, 19.511], [5.623, 7.396, 19.679], [5.642, 9.822, 22.133], [9.146, 4.572, 22.134], [7.332, 6.229, 19.512], [5.664, 10.059, 19.884], [0.335, 2.374, 17.905], [2.0, 3.726, 18.182], [0.958, 7.148, 14.868], [2.141, 3.13, 23.663], [2.168, 4.057, 16.202], [3.893, 3.456, 21.846], [9.641, 8.661, 16.226], [2.099, 4.841, 19.972], [3.954, 6.164, 19.528], [7.408, 2.357, 17.872], [9.142, 0.691, 23.601], [3.894, 8.705, 21.848], [0.392, 0.724, 21.649], [7.336, 4.987, 17.914], [9.154, 2.161, 19.753], [7.392, 5.984, 21.653], [0.303, 4.878, 18.101], [8.992, 8.961, 18.134], [9.143, 3.133, 23.66], [5.641, 5.943, 23.605], [0.049, 0.587, 12.402], [7.393, 1.987, 23.23], [0.416, 6.246, 19.535], [7.392, 8.705, 21.846], [2.141, 0.688, 23.599], [3.892, 1.983, 23.231], [9.101, 3.604, 18.227], [3.743, 10.107, 18.075], [9.071, 4.875, 19.965], [7.424, 3.648, 14.056], [3.26, 0.408, 11.575], [3.217, 6.072, 15.775], [0.36, 9.948, 18.231], [3.89, 4.755, 18.06], [9.196, 7.39, 19.4], [5.352, 5.987, 15.273], [9.202, 3.791, 16.106], [3.435, 0.525, 15.59], [6.947, 6.258, 16.383], [2.132, 10.146, 20.049], [10.027, 4.586, 13.835], [10.172, 6.826, 12.899], [5.67, 3.58, 18.428], [0.902, 7.356, 17.588], [3.895, 7.545, 17.828], [0.535, 3.596, 15.305], [6.049, 5.477, 13.092]]}, "structure_after_r2SCAN": {"cell_angstrom": [10.5, 10.5, 29.0], "elements": "O O O O O O Si O O O O Si O Si O O O O O O Si Si O O O Si O O Si Si O O Si O O O Si Si O O O Si O Si O Si O O O O O Si Si Si O O Si Si O Si O Si O Si O O O Si O O O Si O Hf Hf O O Hf O Hf Hf O O Hf O O Hf O O O O O Hf Hf Hf O O O O O O Hf O Hf O O O Hf O Hf O Hf Hf Hf O O Hf O O O O O O Hf O O O O O O O O Hf O O O Hf Hf O O Hf Hf O O O Mg La O O O O O La Mg O O La Mg O O Mg La", "tags": "011100101001001010101011100101000010110010110100011001110010010011011101122211221122222221111111222122221222111221111121211112221121122121222111111111111111111111", "positions_angstrom": [[5.513, 0.102, 5.649], [9.889, 0.49, 9.899], [3.255, 5.868, 13.015], [6.357, 7.154, 10.322], [1.048, 9.253, 6.412], [4.401, 6.578, 8.537], [4.358, 3.636, 9.786], [0.268, 1.223, 5.607], [2.551, 0.51, 13.29], [9.171, 1.807, 7.594], [7.974, 6.078, 5.479], [1.324, 1.486, 12.919], [6.774, 4.021, 6.458], [9.333, 6.546, 8.221], [5.054, 0.202, 12.126], [2.059, 8.61, 8.726], [7.915, 6.695, 12.161], [5.366, 3.629, 8.539], [9.05, 6.433, 9.812], [2.837, 3.448, 9.099], [5.152, 7.686, 9.455], [8.251, 4.642, 6.258], [5.48, 2.503, 14.454], [6.961, 4.736, 10.82], [7.816, 1.663, 14.82], [6.03, 10.327, 8.663], [4.247, 4.987, 6.495], [6.54, 0.469, 10.033], [10.263, 1.562, 8.746], [2.432, 8.42, 10.265], [8.074, 7.434, 7.666], [4.642, 2.486, 6.24], [9.298, 1.867, 5.974], [9.106, 3.44, 5.536], [9.96, 8.743, 11.356], [2.879, 0.58, 6.148], [5.894, 1.244, 11.313], [2.747, 5.615, 11.527], [4.71, 0.629, 8.122], [7.489, 8.835, 5.553], [1.817, 9.803, 16.036], [4.408, 0.924, 6.532], [2.041, 7.019, 10.967], [0.587, 8.713, 15.93], [7.22, 0.104, 7.609], [6.961, 2.475, 13.738], [5.75, 8.758, 8.426], [9.016, 5.047, 7.647], [2.831, 7.26, 6.592], [1.926, 2.088, 11.384], [1.781, 9.79, 10.902], [1.318, 0.357, 6.528], [1.547, 7.996, 7.318], [1.622, 3.259, 10.238], [4.096, 4.974, 10.763], [1.531, 4.599, 11.149], [7.268, 7.373, 6.233], [4.265, 6.544, 6.915], [8.197, 6.397, 14.742], [5.257, 3.793, 6.927], [1.049, 0.831, 8.065], [8.689, 4.881, 14.558], [5.643, 7.14, 6.273], [7.098, 10.354, 5.997], [4.754, 2.364, 10.738], [4.056, 8.469, 10.402], [0.276, 7.023, 7.601], [0.069, 10.156, 11.117], [7.007, 2.018, 12.19], [0.256, 2.943, 9.45], [8.124, 0.929, 5.336], [7.65, 6.142, 10.659], [4.652, 2.52, 17.199], [0.266, 2.718, 22.981], [0.267, 7.973, 22.979], [5.52, 3.871, 23.403], [2.24, 2.783, 19.159], [6.39, 1.723, 16.275], [9.021, 9.122, 23.404], [9.018, 10.558, 21.876], [0.291, 1.659, 19.254], [8.929, 10.822, 19.707], [2.012, 9.12, 23.406], [7.266, 7.974, 22.984], [7.266, 1.469, 21.395], [3.766, 1.468, 21.393], [2.017, 5.307, 21.883], [5.517, 9.122, 23.412], [9.017, 6.68, 23.353], [5.556, 5.614, 19.742], [5.362, 10.504, 16.03], [5.561, 2.856, 19.652], [5.401, 9.531, 17.927], [2.056, 9.533, 18.21], [7.301, 1.77, 19.37], [7.099, 8.347, 17.465], [7.27, 4.195, 21.588], [3.767, 6.72, 21.398], [0.27, 6.711, 21.4], [7.292, 10.945, 17.707], [0.268, 4.186, 21.59], [3.766, 7.971, 22.984], [5.514, 1.431, 23.35], [2.016, 10.556, 21.874], [1.191, 2.416, 14.17], [0.267, 9.435, 21.581], [2.02, 6.678, 23.354], [5.518, 5.311, 21.878], [2.046, 8.063, 19.598], [3.96, 1.732, 19.268], [5.511, 8.095, 19.444], [5.516, 10.559, 21.88], [9.021, 5.309, 21.882], [7.222, 6.923, 19.255], [5.552, 10.771, 19.629], [0.242, 3.0, 17.659], [1.873, 4.372, 17.974], [0.979, 7.668, 14.767], [2.015, 3.868, 23.411], [2.082, 4.505, 15.978], [3.767, 4.194, 21.593], [9.551, 9.212, 15.964], [1.982, 5.55, 19.717], [3.829, 6.863, 19.278], [7.266, 3.028, 17.654], [9.016, 1.428, 23.348], [3.768, 9.442, 21.595], [0.266, 1.462, 21.396], [7.273, 5.649, 17.669], [9.038, 2.863, 19.519], [7.266, 6.721, 21.4], [0.182, 5.524, 17.848], [8.878, 9.629, 17.867], [9.017, 3.87, 23.408], [5.515, 6.68, 23.352], [0.04, 0.643, 12.412], [7.267, 2.725, 22.977], [0.295, 6.924, 19.281], [7.266, 9.442, 21.593], [2.016, 1.426, 23.346], [3.766, 2.721, 22.979], [8.981, 4.266, 18.013], [3.622, 10.767, 17.862], [8.956, 5.594, 19.723], [7.463, 4.064, 13.781], [3.317, 0.516, 11.537], [3.157, 6.523, 15.557], [0.226, 10.612, 17.978], [3.748, 5.43, 17.801], [9.071, 8.089, 19.146], [5.343, 6.508, 15.021], [9.105, 4.149, 15.926], [3.311, 1.138, 15.445], [6.942, 6.887, 16.109], [1.987, 10.85, 19.797], [10.063, 4.884, 13.708], [9.992, 7.163, 12.99], [5.556, 4.266, 18.184], [0.779, 8.0, 17.426], [3.771, 8.205, 17.588], [0.462, 3.8, 15.2], [5.853, 5.726, 12.924]]}, "run_times": ["melt and quench of 2 cells with the learned potential PET-MAD, 64 runs (162 atoms): 2,331 to 4,431 s each on 4 vCPUs (AMD EPYC, Intel Xeon).", "r²SCAN relaxation, 128 runs (162 atoms): 132 to 919 s each on 16 vCPUs (AMD EPYC, Intel Xeon).", "HSE06 single point, 4 runs (162 atoms): 407 to 680 s each on 16 vCPUs (AMD EPYC, Intel Xeon)."]}